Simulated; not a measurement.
{"formula": "Li2SrSiO4", "space_group": "P3_121", "property": "Seebeck coefficient against doping and temperature", "of": {"carriers": "holes"}, "method": {"name": "Boltzmann equation at a constant relaxation time, on HSE06's bands with spin–orbit coupling, as our own script fitted them to its levels and r²SCAN's", "program": "The DFT code and BoltzTraP2 26.3.1", "known_error": "In our only tests with gaps over 1 eV in r²SCAN, on three oxides and TiCoSb, whose gaps reach 2.2 eV, it fell short of all 14 measured coefficients, typically by a third. Our checks add no k-points between the lines that a note describes, so a value can occasionally be off by several times what they show, above all where many bands cross near an edge, as in a supercell."}, "notes": ["Each mass is that of one parabolic band with as many holes and the same conductivity or Seebeck coefficient.", "The values without an axis are for grains of all orientations side by side.", "While one sign of carrier conducts, the coefficient depends on how the relaxation time changes with energy, and not on its length. The second set of values has scattering in proportion to the density of states, which in doped crystals missed measurements by more, nearly always falling short, and sometimes had the wrong sign.", "The highest power factor is sought among the dopings of 10¹⁷ to 10²¹ per cm³ that give the coefficient the carriers' own sign, and leave the Fermi level within 0.5 eV of the gap.", "Doping only moves the Fermi level in the static crystal's bands, which is crude at 10²¹ per cm³. Phonon drag and polarons are left out, and whether the crystal can be so doped or so heated isn't calculated.", "The remaining notes are on the crystal's structure and ground state.", "The gap in r²SCAN is typically 20 to 30% too narrow, by our tests."], "caution": "Some of these results are doubtful; see the notes after them.", "structure": {"cell": {"a": 5.014, "c": 12.435}, "sites": [["Li", "6c", 0.0724, 0.4093, 0.4208], ["Sr", "3a", 0.4178, 0, "1/3"], ["Si", "3b", 0.2778, 0, "5/6"], ["O", "6c", 0.0352, 0.4856, 0.0602], ["O", "6c", 0.0679, 0.7612, 0.4963]], "relaxed_in": "r²SCAN", "starting_structure": "a calculated one from the Materials Project"}, "values": {"net_doping_per_cm3": [1e+18, 1e+19, 1e+20, 1e+21], "seebeck_coefficient_microvolt_per_K": {"300 K": [732, 533, 336, 146], "600 K": [829, 631, 433, 240], "900 K": [882, 683, 485, 289]}, "seebeck_coefficient_with_scattering_by_density_of_states_microvolt_per_K": {"300 K": [681, 482, 285, 93], "600 K": [775, 576, 378, 184], "900 K": [835, 636, 438, 243]}, "seebeck_coefficient_by_axis_microvolt_per_K": {"a": {"300 K": [null, null, null, null], "600 K": [null, null, null, null], "900 K": [null, null, null, null]}, "c": {"300 K": [null, null, null, null], "600 K": [null, null, null, null], "900 K": [null, null, null, null]}}, "conductivity_over_relaxation_time_1e18_per_ohm_m_s": {"300 K": [null, null, null, null], "600 K": [null, null, null, null], "900 K": [null, null, null, null]}, "conductivity_over_relaxation_time_by_axis_1e18_per_ohm_m_s": {"a": {"300 K": [null, null, null, null], "600 K": [null, null, null, null], "900 K": [null, null, null, null]}, "c": {"300 K": [null, null, null, null], "600 K": [null, null, null, null], "900 K": [null, null, null, null]}}, "fermi_level_below_the_valence_band_top_eV": {"300 K": [-0.17, -0.11, -0.05, 0.02], "600 K": [-0.4, -0.28, -0.16, -0.04], "900 K": [-0.66, -0.48, -0.3, -0.12]}, "conductivity_mass_in_electron_masses": {"300 K": [null, null, null, null], "600 K": [null, null, null, null], "900 K": [null, null, null, null]}, "seebeck_mass_in_electron_masses": {"300 K": [6.3, 6.3, 6.3, 5.9], "600 K": [6.7, 6.7, 6.7, 6.7], "900 K": [6.7, 6.7, 6.7, 6.7]}, "highest_power_factor_over_relaxation_time_1e10_W_per_m_K2_s": {"300 K": null, "600 K": null, "900 K": null}, "doping_at_that_power_factor_per_cm3": {"300 K": null, "600 K": null, "900 K": null}, "seebeck_coefficient_at_that_power_factor_microvolt_per_K": {"300 K": null, "600 K": null, "900 K": null}, "gap_of_these_bands_eV": 6.47}, "ground_state": {"method": "r²SCAN", "program": "dft", "energy_above_hull_meV_per_atom": 0, "magnetic_order": "none"}, "notes_on_the_results": {"notes": ["The holes are so heavy that they may hop rather than move in bands, which the calculation assumes.", "The bands are r²SCAN's, corrected by a fit to HSE06's own levels at 37 k-points. Near the edges the fit misses a point that is left out of it by about 2 meV, on average.", "The bands have a gap of 6.47 eV, against a gap of 5.38 eV in r²SCAN with spin–orbit coupling.", "The sums count the calculated bands' states within 1.2 eV of the band edges, with BoltzTraP2's limit on the Fermi function's argument (fd._FD_XMAX) set to 60. For the second set, our script finds the mean squared velocity at each energy in bins of 0.005 meV, on up to eight randomly shifted k-meshes.", "BoltzTraP2 interpolated the bands from 540 k-points that symmetry leaves distinct, and misses further points near the edges by about 1 meV. The crystal's lattice planes lie up to 12.4 Å apart, so each k-point near a band edge was put on a line of 16 across the zone, at right angles to those planes. As a check, the sums were repeated with lines of half as many, and with a Fourier series that is smoother from one line to the next, each time with other random shifts. That changes the given tables of Seebeck coefficients and conductivities by 5% or less, with a coefficient's size taken as at least 86 μV/K and at most 500. Any that it changes by over 5%, or doesn't give, is null, as is an axis's coefficient wherever its conductivity is. So is any mass or power factor that rests on one, or itself changes by over 10%, or whose best doping isn't settled."]}, "run_times": {"this_property": ["r²SCAN+SOC single point with band energies, 5 runs (24 atoms, 50 k-points): from 14 s (bands at 7 k-points) to 46 s (bands at 64 k-points) on 16 vCPUs (AMD EPYC), summing to 1.9 min.", "Gaussian-process model of a hybrid's correction to the bands, 3 runs: 1 to 2 s each on 4 vCPUs (Intel Xeon), summing to 4 s.", "HSE06+SOC single point with band energies, 4 runs (24 atoms, 36 k-points, light settings): from 2.1 min (bands at 6 k-points) to 2.7 min (bands at 9 k-points) on 32 vCPUs (AMD EPYC), summing to 9.8 min.", "r²SCAN+SOC single point with band energies, 5 runs (24 atoms, 50 k-points): from 53 s (bands at 96 k-points) to 4.4 min (bands at 97 k-points) on 16 vCPUs (Intel Xeon), summing to 12 min.", "BoltzTraP2, band interpolation and Boltzmann transport, 3 runs (24 atoms, 40 bands): from 53 s (276 irreducible k-points) to 68 s (540 irreducible k-points) on 4 vCPUs (AMD EPYC), summing to 3.0 min.", "Together these used 9.2 vCPU-hours."]}}